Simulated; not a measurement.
{"formula": "Ta2Al3", "space_group": "C2/m", "property": "relaxed structure and formation energy", "method": {"name": "r²SCAN", "program": "dft", "known_error": "On alloys and other crystals with few anions or none in our tests, it missed measured formation enthalpies by 0.05 eV per atom and volumes by 1.5% on average. Its competing phases and elements may have used any of our builds. Put on one zero, their energies agreed within 0.13 meV per atom in nine of ten, but about one magnetic run in fifty ended in another state."}, "notes": ["A learned potential took the relaxation's first steps, and DFT finished it. No distortion of lower symmetry was looked for, except any that an order of spins or orbitals brings, so the crystal may be unstable against one.", "The values with spin–orbit coupling rest on a further run, with no atom moved. All the others leave it out.", "The hull is built from a list of measured and predicted phases of these elements, in the same method. Most of those were relaxed by a learned potential and then loosely by DFT, which in a few left the potential's cell as it was.", "In our tests the cohesive energies of 22 transition metals missed by 0.4 eV per atom on average, and a compound carries its elements' errors in proportion.", "The states at the Fermi level are averaged over about 0.1 eV.", "A label such as Al1 counts that element's sites, in the structure's order.", "The formation energy is relative to bcc Ta and fcc Al.", "Our list of phases has no other structure of this formula, so none was compared."], "values": {"formation_energy_eV_per_atom": -0.271, "energy_above_hull_meV_per_atom": 74, "cohesive_energy_eV_per_atom": 5.61, "band_gap_eV": 0.0, "states_at_fermi_level_per_eV_per_atom": 0.39, "unenhanced_sommerfeld_coefficient_mJ_per_K2_per_mol_of_atoms": 0.91, "density_g_per_cm3": 8.96, "volume_Å3_per_atom": 16.41, "magnetic_order": "none", "formation_energy_with_spin_orbit_eV_per_atom": -0.274, "band_gap_with_spin_orbit_eV": 0.0, "states_at_fermi_level_with_spin_orbit_per_eV_per_atom": 0.39, "dimensions_of_bonding": 3, "is_polar": false, "nearest_neighbours_Å": {"Ta–Al": 2.68, "Al–Al": 2.79}, "neighbours": {"Ta": "9 Al at 2.68 to 3.15 Å and 3 Ta (2 at 2.84 and 1 at 3.09 Å) [cuboctahedron]", "Al1": "6 Ta (4 at 2.68 and 2 at 3.15 Å) and 6 Al (4 at 2.84 and 2 at 2.92 Å) [cuboctahedron]", "Al2": "6 Al at 2.79 to 3.03 Å and 6 Ta (3 at 2.83, 2 at 2.84 and 1 at 3.02 Å) [cuboctahedron]"}, "lowest_mixture_of_other_formulas": [{"formula": "TaAl3", "space_group": "I4/mmm", "share_of_atoms": 0.64, "formation_energy_eV_per_atom": -0.369, "structure_is_from": "the Materials Project"}, {"formula": "Ta2Al", "space_group": "P4_2/mnm", "share_of_atoms": 0.36, "formation_energy_eV_per_atom": -0.302, "structure_is_from": "the Materials Project"}], "energy_above_that_mixture_meV_per_atom": 74}, "measured": ["Measured on Ta2Al3 (phase not stated): formation enthalpy -94.6 kJ/mol (298 K, Knudsen effusion mass spectrometry)."], "structure": {"cell": {"a": 9.387, "b": 3.671, "c": 6.472, "beta": 132.62}, "sites": [["Ta", "4i", 0.4041, 0, 0.621], ["Al", "2a", 0, 0, 0], ["Al", "4i", 0.1977, 0, 0.7958]], "relaxed_in": "r²SCAN", "before_relaxation": {"source": "a calculated one from the Alexandria database", "space_group": "C2/m", "cell": {"a": 9.424, "b": 3.695, "c": 6.494, "beta": 132.47}, "sites": [["Ta", "4i", 0.4049, 0, 0.6211], ["Al", "2a", 0, 0, 0], ["Al", "4i", 0.1974, 0, 0.7948]]}}, "notes_on_the_results": {"notes": ["No lower state came from starting with parallel spins."]}, "run_times": {"relaxation_and_ground_state": ["The learned potential PET-MAD, first guess at the structure, which DFT may not use (5 atoms): 10 s on 4 vCPUs (Intel Xeon).", "r²SCAN single point, 5 runs (5 atoms): from 4 s (384 k-points, light settings) to 14 s (384 k-points, spin-polarised, light settings) on 4 vCPUs, summing to 46 s.", "r²SCAN relaxation (5 atoms, 500 k-points, 7 steps): 15 s on 4 vCPUs (Intel Xeon Platinum 8488C).", "r²SCAN relaxation (5 atoms, 1,176 k-points, 5 steps): 3 s on one H100 GPU.", "r²SCAN single point with band energies (5 atoms, 540 k-points, bands at 710 k-points): 15 s on 4 vCPUs (Intel Xeon 6975P-C).", "r²SCAN single point with density of states (5 atoms, 240 k-points, 1,920-point k-mesh for the density of states): 6 s on 16 vCPUs (Intel Xeon 6975P-C).", "r²SCAN+SOC single point with density of states (5 atoms, 240 k-points, 1,920-point k-mesh for the density of states): 14 s on 16 vCPUs (Intel Xeon Platinum 8259CL).", "Together these used 11 vCPU-minutes and 3 s of an H100."]}}